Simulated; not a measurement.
{"formula": "CaAs", "space_group": "P-62m", "property": "point defect", "of": {"defect": "O on As's site", "site": ["As", "2e", 0, 0, 0.2879]}, "method": {"name": "HSE06 supercell at one k-point, with the atoms held where r²SCAN+rVV10 left them after a search in PBEsol, and corrected for its size", "program": "VASP 6.6.1, with our DFT code for the band gap and the permittivities, and pydefect 0.10.1 for the correction", "known_error": "Twenty donors' levels were 0.13 eV from measured ones on average, but the eight deeper than 0.1 eV were 0.3 off and the worst 1.2; those tests had no host whose gap r²SCAN closes."}, "notes": ["Only the nearest neighbours are listed, so longer bonds may be left out."], "caution": "Some of these results are doubtful; see the notes after them.", "values": {"host_band_gap_eV": 0.39, "stable_charges": null, "transition_levels": [{"charges": "0/-1", "above_valence_band_eV": null, "below_conduction_band_eV": null}]}, "structure": {"cell": {"a": 7.831, "c": 5.884}, "sites": [["Ca", "3f", 0.3156, 0, 0], ["Ca", "3g", 0.6496, 0, 0.5], ["As", "2e", 0, 0, 0.2879], ["As", "4h", "1/3", "2/3", 0.2171]], "relaxed_in": "r²SCAN+rVV10", "starting_structure": "a measured one from the Crystallography Open Database"}, "ground_state": {"method": "r²SCAN+rVV10", "program": "our DFT code", "energy_above_hull_meV_per_atom": 0, "magnetic_order": "none"}, "notes_on_the_results": {"notes": ["Charges from +1 to −1 were calculated, in a supercell of 48 atoms whose images lie 9.8 Å apart. There, at one mean-value k-point, away from Γ, VASP relaxed ten defect structures with PBEsol, and then, with r²SCAN+rVV10, the best at each charge that the defect held. A relaxation stops, often at its first step in the second functional, once it is predicted to gain under 4 meV more in the first or 8 meV in the second, and that gain is counted. One that runs out of steps may have up to 50 meV left. The size correction (after Kumagai and Oba) uses a static permittivity of 9.9 to 18.8 by axis. That permittivity may not be converged. Of two sites it is on the one that is lowest at a charge of +1, by 0.13 eV in PBEsol. Its other charges were started only there, and on another site its levels may differ.", "VASP then ran HSE06 on two of the defect's structures and on the perfect cell, with the atoms held. Those are the states that were stable in r²SCAN or might become so, and the hybrid hasn't tested any other charge. The valence-band top is the perfect cell's highest level, moved by r²SCAN's step from its k-point to the true top, and the gap of 0.4 eV is HSE06's by our DFT code.", "As the Fermi level rises through the gap, the defect's charge seems to go from 0 to −1. (0/−1) isn't settled, and came out shallow: no deeper state of its hole was found, and a hydrogen-like model with a calculated band mass of 0.51 free-electron masses binds it by roughly 0.046 eV. No positive state was found to be stable in the gap.", "Counting from the valence-band top, the study from r²SCAN+rVV10's energies, in the same gap, has (0/−1) shallow, about 0.046 eV from the valence-band top by a hydrogen-like model. Not all of that study's levels are settled.", "At a charge of −1, it has 3 Ca at 2.14 Å, where As had 1 As at 2.50 Å and 6 Ca at 3.01 Å (of which 3 Ca are now 3.79 to 4.18 Å away and 1 As is now 3.36 Å away), and lies 1.5 Å off the site.", "In HSE06 some of the charge is in a band at a charge of 0, so that state is left out.", "These further numbers aren't settled. A state at a charge of 0 isn't counted, since some of the charge is in a band. If it is counted, then by HSE06's own states, at 0 and −1, (0/−1) lies 0.01 eV inside the valence band. The energy of so spread a hole depends on the cell. At its one k-point, the perfect crystal's highest filled level lies 0.29 eV below the valence-band top, and the hole gains up to 0.10 eV by exchange with itself.", "The study in r²SCAN has this doubt. By a count of its electrons it could be a donor, but no run at a positive charge gave a state that is counted. r²SCAN's valence band lies above HSE06's, and may cover a donor level. So any level near that band may be wrong, and a positive charge may be stable.", "The remaining notes are on the crystal's structure and ground state.", "Learned potentials relaxed some other structures of this formula and put them higher, and DFT didn't calculate them, so one may still be lower.", "In r²SCAN+rVV10, a gap as narrow as this crystal's is often half the real one, or less."]}, "run_times": {"this_property": ["Our DFT code, r²SCAN single point, 2 runs (12 atoms): 14 s (36 k-points) and 25 s (441 k-points) on 4 vCPUs (AMD EPYC).", "Our DFT code, r²SCAN single point with band energies (12 atoms, 96 k-points, bands at 65 k-points): 18 s on 16 vCPUs (AMD EPYC).", "Our DFT code, r²SCAN single point with band energies, 2 runs (12 atoms, 96 k-points): 14 s (bands at 6 k-points) and 22 s (bands at 12 k-points) on 4 vCPUs (AMD EPYC).", "Our DFT code, HSE06 single point with band energies (12 atoms, 80 k-points, bands at 2 k-points): 1.9 min on 16 vCPUs (Intel Xeon).", "Our DFT code, r²SCAN single point with band energies (12 atoms, 80 k-points, bands at 4 k-points): 22 s on 4 vCPUs (Intel Xeon).", "Our DFT code, r²SCAN DFPT Γ-point phonons, permittivity and Born charges with their ground state (12 atoms, 96 k-points, 1,400-point k-mesh for the density and further k-points of its own for the field's response): 6.0 min on 16 vCPUs (Intel Xeon).", "pydefect, finite-size charge corrections, 10 runs: 2 to 3 s each on 4 vCPUs (AMD EPYC), summing to 22 s.", "Its runs, timed or not, include those on the perfect crystal, and the semilocal search for the defect's structures."]}}